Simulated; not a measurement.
{"step": "MoOCl4* → MoCl4* + O*", "covered_by": "O*, 15 in the cell, or 12.1 a nm²", "face": "tetragonal MoSi₂(112)", "about": "Part of a network of reactions for the thermal atomic layer deposition of MoSi2 on itself. The slab was cut from the crystal at rev-vdW-DF2's lattice (a = 3.215, c = 7.867 Å), and is 8.3 Å thick, with its lowest 57% of atoms held and Si outermost. In rev-vdW-DF2 it had the lowest surface energy of 19 endings of 9 low-index faces that aren't polar, each in its smallest cell, at chemical potentials midway between those of the film's equilibria with its two neighbouring solids. In rev-vdW-DF2's tests of this slab with Cl, CO and an adatom, a finer k-mesh than the energies' moved an energy of adsorption by up to 0.02 eV (1.8%), a wider cell (where the site was the same) by 0.03 eV (2.3%), and more held layers by 0.09 eV (7.4%), where the percentages are of those energies' mean size. Its outer atoms shift off their symmetric places, in patterns that lie within 0.02 eV a cell of one another. The film is taken to be this form of the crystal, though it may grow in another, or be amorphous.", "method": "Plane-wave PAW DFT in our DFT code. rev-vdW-DF2 made the structures and vibrations, from starts that learned potentials proposed, and r²SCAN+rVV10, optB88-vdW and RPBE are single points on those structures. optB88-vdW is close kin to rev-vdW-DF2, so their agreement shows little. RPBE has no dispersion, so it binds large fragments too weakly, to the slab and to each other. A star marks what is adsorbed. Energies are electronic, with no zero-point energy unless they say so. PET-MAD ran with D3 dispersion. The slab is Mo24Si60, with its lowest 48 atoms held, in a cell of 1.24 nm² by 27.5 Å, with a dipole correction. Its k-mesh is 2×2 shifted for structures and 3×3 for energies, which are extrapolated from a Gaussian smearing of 0.2 eV. Each energy had a search for lower electronic states. rev-vdW-DF2's also tested for a magnet, and the other methods have spin only where it found one. In a bond or a structure the slab's atoms are marked (s) and the layer's (l), and z is from the slab's highest atom under the layer alone. Atoms count as bonded within 1.22 times the sum of their covalent radii plus 0.1 Å, and hollows of different stacking aren't told apart. Wavenumbers are with the slab held still, so by the reduced mass the stretch of a bond to one of its atoms is too low, by up to about half where that atom is much the lighter. The layer is held still too, so the stretch of a heavy atom's bond to one of its light atoms can be several times too low. The layer's copies are spectators, and whatever the equation names is added to them. Every structure has that same count, which stay whole on the slab but are arranged anew, and its energy is taken against the layer alone, as its own search arranged it, which needn't be the lowest way. What is added can squeeze the spectators into the rest of a small cell, which can cost more than on a wide face at this coverage. Only a metal atom that is added, bare or in a complex, may bond to spectators, and not if one of its ligands is their like. Any other bond to one counts as another species, and so as another step. Whether such a layer would form, or last at a process's temperature, isn't tested here. Each reactant and product is at its lowest found, in a cell of its own with the whole layer. But MoOCl4* was sought by landing the free molecule, so a lower form may lie behind a barrier. A path may pass through such a form, and the values still count from the given one.", "the_layer_alone_in_rev-vdW-DF2": {"copies_by_their_bonds": {"O to 2 Si": 9, "O to 1 Mo and 2 Si": 6}, "it_rebuilds_the_face": "It moves atoms of the slab by up to about 1.5 Å."}, "search": "The learned potential PET-MAD began 18 scans and 40 guesses with the bonds half made, tried tops in 112 further arrangements of the spectators, and refined the lowest. DFT tried 2 of its lowest paths, and a lower one may exist. Moves between sites, of the spectators too, are taken to be faster than the step.", "known_errors": ["Against 15 barriers of small molecules on Ru, Rh, Ir and NiAl, derived from measurements (three are those of functionals that match molecular beams, one of them RPBE), the mean absolute error was 0.41 eV (46% of the mean size) in rev-vdW-DF2, 0.50 (55%) in r²SCAN+rVV10, 0.35 (39%) in optB88-vdW and 0.16 (18%) in RPBE. On average rev-vdW-DF2 put the 7 from the gas 0.56 eV (77%) too low, the 5 splittings on the surface 0.29 eV (31%) too low and the 3 recombinations 0.28 eV (22%) too high. In rev-vdW-DF2, 29 differences between them of over 0.2 eV (0.87 on average) were 58% off, and 86% had the right sign. So rev-vdW-DF2 missed our pass mark (0.2 eV and 25%, with differences under 50% off and 85% right in sign). RPBE met it. Trends between faces are barely tested. No measured case had a halogen, a precursor or a large ligand, or was on Mo or a silicide.", "In all 26 whole reactions that were checked against tabulated enthalpies (of metal halides, carbonyls and RuO₄), all four methods put the way from the gaseous precursor to the film too far uphill, by a mean 1.6 to 1.9 eV a molecule (47% to 57% of the mean size). Their spread doesn't show this error, and how it's shared among the steps is unknown.", "That check is of clean faces. Among spectators only two values were checked, water's binding among O on Ru and CO's barrier to burning among O on Rh (with 0.44 of a layer, against the measured 0.5), and the mean absolute error was 0.18 eV (20% of the mean size) in rev-vdW-DF2, 0.33 (37%) in r²SCAN+rVV10, 0.18 (21%) in optB88-vdW and 0.27 (30%) in RPBE. These are too few for a pass.", "A lower arrangement may exist. A fragment that is no step's reactant has seldom had such a start.", "Of 161 random states and tops on covered faces, a search twice as long from another seed found one lower by over 0.1 eV for 29 (18%), by 1.12 eV at most, and only a higher one for 25. It found one for 1 of the 2 that had none.", "In 14 random cases with no spin in the narrower cells, VASP's r²SCAN+rVV10 gave the saddles' heights over their two ends within 0.008 eV of this program's on average (1.0% of their mean size), and 0.04 eV at worst."], "outcome": "The top is a saddle that was converged on DFT's forces, with a negative curvature along its mode. DFT relaxations from its two sides gave the structures before and after it. Those could stop at 0.05 eV/Å, so either may be a shelf and no true minimum.", "top_above_the_reactants_eV": {"covered": {"rev-vdW-DF2": 2.57, "r²SCAN+rVV10": 2.53, "optB88-vdW": 2.72, "RPBE": 2.27, "range": "0.45 eV, 18% of their mean size (0.19 eV without RPBE)"}}, "top_above_the_free_molecule_eV": {"covered": {"rev-vdW-DF2": 0.73, "r²SCAN+rVV10": 0.16, "optB88-vdW": 0.58, "RPBE": 1.57, "range": "1.41 eV, 186% of their mean size (0.57 eV without RPBE)", "signs": "agree"}}, "rates": {"about": "By transition-state theory, at kT/h over the highest in free energy of the top and the two sides, with no tunnelling, diffusion or count of equivalent paths. Where two fragments meet, a constant is per site, and is to be multiplied by both coverages. The adsorbate's atoms vibrate harmonically on a rigid slab, with imaginary modes and those under 50 cm⁻¹ raised to that, which understates the entropy of what is loosely bound. They leave out the layer's own vibrations and the entropy of its arrangements. The products apart have no energy here, so no rise to them is counted.", "°C": [200, 300, 400], "forward": {"rev-vdW-DF2_zero_point_change_to_the_top_eV": -0.03, "rev-vdW-DF2_prefactor_over_the_top_at_300_°C_per_s": "7.0e+13", "log10_rate_constant_per_s": {"rev-vdW-DF2": [-13.2, -8.5, -5.1], "r²SCAN+rVV10": [-12.8, -8.1, -4.8], "optB88-vdW": [-14.9, -9.9, -6.3], "RPBE": [-10.1, -5.9, -2.9], "range": [4.8, 4.0, 3.4], "range_without_RPBE": [2.1, 1.8, 1.5]}}, "from_the_gas": {"about": "Of an ideal gas that is trapped at every collision, and then either leaves or takes this step, on 15 sites a nm². It assumes a free way to where the path begins, which may be a ready hole in the layer, so the real chance may be orders of magnitude lower.", "collisions_per_site_and_s_at_10_Pa": [5100.0, 4600.0, 4300.0], "log10_chance_per_collision_if_the_way_in_is_free": {"rev-vdW-DF2": [-11.5, -9.9, -8.8], "r²SCAN+rVV10": [-5.5, -5.0, -4.6], "optB88-vdW": [-10.0, -8.7, -7.8], "RPBE": [-20.4, -17.3, -15.1], "range": [14.9, 12.3, 10.5], "range_without_RPBE": [6.0, 4.9, 4.2]}}}, "in_rev-vdW-DF2": {"apart": {"MoOCl4*": "Cl to 1 Si; O to 1 Si", "O*": "O to 1 Mo and 2 Si"}, "along_the_path": {"before": {"eV_against_the_top_on_the_structures_mesh": -2.08, "parting_Mo1–O6_Å": 2.15, "bonded": "Cl to 1 Si (×2); O to 1 Mo and 1 Si"}, "top": {"eV_against_the_top_on_the_structures_mesh": 0.0, "parting_Mo1–O6_Å": 4.58, "bonded": "O to 1 Mo and 2 Si"}, "after": {"eV_against_the_top_on_the_structures_mesh": -1.99, "parting_Mo1–O6_Å": 6.17, "bonded": "O to 1 Mo and 2 Si"}}, "at_the_top": {"bonds_to_the_slab_Å": {"O6–Si(s)": [1.69, 2.22], "O6–Mo(s)": [2.2]}, "own_bonds_Å": {"Mo1–Cl2": 2.24, "Mo1–Cl3": 2.26, "Mo1–Cl4": 2.23, "Mo1–Cl5": 2.22}, "bader_charge_e": -1.33, "bader_charges_e": {"Mo1": 1.73, "Cl2": -0.41, "Cl3": -0.45, "Cl4": -0.41, "Cl5": -0.39, "O6": -1.39}, "work_function_eV": {"the_layer_alone": 5.82, "with_it": 5.44}, "moment_of_the_cell_μB": 1.98, "wavenumbers_cm-1": "188i 13 25 32 36 38 44 93 95 100 103 108 371 403 425 432 437 563", "to_the_nearest_spectators_Å": ["O6–O(l) 2.50", "O6–O(l) 2.94", "Cl3–O(l) 3.17"]}}, "notes": ["MoOCl4* is bound differently on the clean face (Mo to 1 Mo and 1 Si; Cl to 1 Si (×3)), so the two faces' values are of unlike states.", "The clean face's top is no saddle.", "The two faces' tops are bound in unlike ways, so their difference includes a change of path."], "doubts": ["Some of these results are doubtful; see the notes after them."], "notes_on_the_results": {"doubts": ["MoOCl4*, with the layer, moves an atom of the slab by about 1.47 Å, so it doesn't simply lie on the face as that was cut.", "In rev-vdW-DF2 1 of 4 starts of MoOCl4* didn't stay as they were. The lowest of those bonded to a spectator, or changed or pushed off one, 0.48 eV above the given state.", "On PET-MAD 12 of 56 starts of MoOCl4* broke up, so it may split where it reaches the slab, as most of those starts put it in a ready hole in the layer. Its state is only the lowest that stayed whole.", "MoOCl4* on the clean face moves distant atoms of the slab by up to 0.46 Å, so its energy may include a change of the face itself.", "On PET-MAD 17 of 64 starts of MoOCl4* on the clean face broke up, so it may split as it lands. Its state is only the lowest that stayed whole.", "O*, with the layer, moves an atom of the slab by about 1.58 Å, so it doesn't simply lie on the face as that was cut.", "The top, with the layer, moves an atom of the slab by about 1.5 Å, so it doesn't simply lie on the face as that was cut.", "The clean face's top moves distant atoms of the slab by up to 0.54 Å, so its energy may include a change of the face itself."]}, "run_times": ["a search for a fragment's layers with the learned potential PET-MAD (105 atoms): 2,355 s on 16 vCPUs (AMD EPYC).", "anneals by molecular dynamics, and relaxations with a learned potential, and not DFT (99 atoms): 109 s on one shared H100.", "relaxations with a learned potential, and not DFT (99 atoms): 1 s on one shared H100.", "rev-vdW-DF2 relaxation of a slab in our DFT code, 5 runs (99 atoms): 56 to 125 s each on 16 vCPUs (AMD EPYC).", "rev-vdW-DF2 single point on a slab in our DFT code, with a search for lower electronic states, 3 runs (99 atoms): 34 to 382 s each on 16 vCPUs (AMD EPYC).", "a search for a fragment's poses with the learned potential PET-MAD (90 atoms): 503 s on 16 vCPUs (AMD EPYC).", "a search for a step's saddles with the learned potential PET-MAD, 2 runs (90 to 105 atoms): 2,173 to 3,248 s each on 16 vCPUs (AMD EPYC).", "a search for a fragment's poses among spectators with the learned potential PET-MAD (105 atoms): 1,432 s on 16 vCPUs (Intel Xeon).", "rev-vdW-DF2 search for a saddle and its ends in our DFT code, with the learned potential PET-MAD choosing the steps (105 atoms): 2,751 s on 16 vCPUs (AMD EPYC).", "r²SCAN+rVV10 single point on a slab in our DFT code, with a search for lower electronic states (99 atoms): 184 s on 16 vCPUs (AMD EPYC).", "optB88-vdW single point on a slab in our DFT code, with a search for lower electronic states (99 atoms): 73 s on 16 vCPUs (AMD EPYC).", "RPBE single point on a slab in our DFT code, with a search for lower electronic states (99 atoms): 50 s on 16 vCPUs (AMD EPYC).", "rev-vdW-DF2 single point on a slab in our DFT code, with a search for lower electronic states (105 atoms): 173 s on 32 vCPUs (AMD EPYC).", "r²SCAN+rVV10 single point on a slab in our DFT code, with a search for lower electronic states (105 atoms): 336 s on 32 vCPUs (AMD EPYC).", "optB88-vdW single point on a slab in our DFT code, with a search for lower electronic states (105 atoms): 215 s on 32 vCPUs (Intel Xeon).", "RPBE single point on a slab in our DFT code, with a search for lower electronic states (105 atoms): 400 s on 32 vCPUs (Intel Xeon).", "rev-vdW-DF2 force constants of an adsorbate by finite differences in our DFT code (105 atoms): 1,727 s on 16 vCPUs (AMD EPYC)."]}